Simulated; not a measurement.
{"formula": "YHf4S8", "space_group": "R-3m", "property": "relaxed structure and formation energy", "method": {"name": "r²SCAN", "program": "dft", "known_error": "On compounds other than oxides and halides in our tests, it missed measured formation enthalpies by 0.06 eV per atom and volumes by 1.6% on average. Its competing phases and elements may have used any of our builds. Put on one zero, their energies agreed within 0.13 meV per atom in nine of ten, but about one magnetic run in fifty ended in another state."}, "notes": ["A learned potential took the relaxation's first steps, and DFT finished it. No distortion of lower symmetry was looked for, except any that an order of spins or orbitals brings, so the crystal may be unstable against one.", "The values with spin–orbit coupling rest on a further run, with no atom moved. All the others leave it out.", "The hull is built from a list of measured and predicted phases of these elements, in the same method. Most of those were relaxed by a learned potential and then loosely by DFT, which in a few left the potential's cell as it was.", "In our tests the cohesive energies of 22 transition metals missed by 0.4 eV per atom on average, and a compound carries its elements' errors in proportion.", "The states at the Fermi level are averaged over about 0.1 eV.", "A label such as Hf1 counts that element's sites, in the structure's order.", "The formation energy is relative to hcp Y (ferromagnetic in r²SCAN, unlike the real metal; the moments lower that metal by about 40 meV per Y atom), hcp Hf and orthorhombic S₈.", "Our list of phases has no other structure of this formula, so none was compared."], "structure": {"cell": {"a": 7.211, "c": 19.144}, "sites": [["Y", "3a", 0, 0, 0], ["Hf", "3b", 0, 0, 0.5], ["Hf", "9d", 0.5, 0, 0.5], ["S", "6c", 0, 0, 0.2424], ["S", "18h", 0.164, 0.836, 0.5789]], "relaxed_in": "r²SCAN", "before_relaxation": {"source": "a guess, made by putting other elements into another crystal's structure, and relaxing or resizing it with learned potentials", "space_group": "R-3m", "cell": {"a": 7.209, "c": 19.085}, "sites": [["Y", "3a", 0, 0, 0], ["Hf", "3b", 0, 0, 0.5], ["Hf", "9d", 0.5, 0, 0.5], ["S", "6c", 0, 0, 0.2429], ["S", "18h", 0.1636, 0.8364, 0.5793]]}}, "values": {"formation_energy_eV_per_atom": -1.906, "energy_above_hull_meV_per_atom": 0, "cohesive_energy_eV_per_atom": 6.0, "band_gap_eV": 0.0, "states_at_fermi_level_per_eV_per_atom": 0.28, "unenhanced_sommerfeld_coefficient_mJ_per_K2_per_mol_of_atoms": 0.67, "density_g_per_cm3": 6.12, "volume_Å3_per_atom": 22.11, "magnetic_order": "none", "formation_energy_with_spin_orbit_eV_per_atom": -1.903, "band_gap_with_spin_orbit_eV": 0.0, "states_at_fermi_level_with_spin_orbit_per_eV_per_atom": 0.29, "dimensions_of_bonding": 3, "is_polar": false, "nearest_neighbours_Å": {"Hf–S": 2.54, "Y–S": 2.7}, "neighbours": {"Y": "6 S at 2.70 Å [YS₆ octahedron, angles 85 to 95°]", "Hf1": "6 S at 2.55 Å [HfS₆ octahedron]", "Hf2": "6 S (2 at 2.54 and 4 at 2.59 Å) [HfS₆ octahedron]", "S1": "3 Hf at 2.54 Å", "S2": "3 Hf (1 at 2.55 and 2 at 2.59 Å) and 1 Y at 2.70 Å"}, "shortest_distances_of_other_pairs_Å": {"Hf–Hf": 3.61, "Y–Hf": 3.81}, "lowest_mixture_of_other_formulas": [{"formula": "Hf5S8", "space_group": "R-3m", "share_of_atoms": 0.75, "formation_energy_eV_per_atom": -1.776, "structure_is_by_analogy": true}, {"formula": "Y2S3", "space_group": "Ia-3", "share_of_atoms": 0.192, "formation_energy_eV_per_atom": -2.408, "structure_is_by_analogy": true}, {"formula": "HfS2", "space_group": "P-3m1", "share_of_atoms": 0.058, "formation_energy_eV_per_atom": -1.804, "structure_is_from": "the Materials Project"}], "energy_above_that_mixture_meV_per_atom": -6}, "notes_on_the_results": {"notes": ["Through its 6 S, Y shares edges with 6 Hf, and corners with 6 Hf. Through its 6 S, Hf1 shares edges with 6 Hf, and corners with 6 Y. Through its 6 S, Hf2 shares edges with 2 Y and 6 Hf.", "The Y₂S₃ in the mixture lies 9 meV per atom below a measured form, which is in space group P2_1/m (COD 4030479).", "The relaxed crystal is itself among the listed phases, one built by analogy with a form of CeHf₄S₈.", "No lower state came from starting with parallel spins."]}, "run_times": {"relaxation_and_ground_state": ["The learned potential PET-MAD, first guess at the structure, which DFT may not use (13 atoms): 9 s on 4 vCPUs (Intel Xeon).", "r²SCAN single point, 5 runs (13 atoms): from 15 s (5×5×5 k-mesh, light settings) to 30 s (7×7×7 k-mesh) on 4 vCPUs (AMD EPYC), summing to 1.7 min.", "r²SCAN relaxation (13 atoms, 5×5×5 k-mesh, 5 steps): 11 s on 16 vCPUs (AMD EPYC).", "r²SCAN single point with band energies (13 atoms, 196 k-points, bands at 101 k-points): 12 s on 16 vCPUs (AMD EPYC).", "r²SCAN single point with density of states (13 atoms, 4×4×4 k-mesh, 8×8×8 k-mesh for the density of states): 9 s on 16 vCPUs (AMD EPYC).", "r²SCAN+SOC single point with density of states (13 atoms, 4×4×4 k-mesh, 8×8×8 k-mesh for the density of states): 23 s on 16 vCPUs (AMD EPYC).", "Together these used 22 vCPU-minutes."]}}